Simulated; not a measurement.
{"material": "TaSi₂ on In₂AsP(110)", "family": "semiconductors under one contact", "design": {"semiconductor": "In2AsP", "face": "(110)", "contact": "TaSi2"}, "name": "TaSi₂ on In₂AsP(110)", "semiconductor": "In2AsP", "semiconductor_face": "(110)", "contact": "TaSi2", "contact_structure": "CrSi₂ type", "contact_space_group": "P6_222", "spin": "none, so any magnetic order is left out", "terminating_element": null, "segregated_element": null, "method": "Periodic cells of alternating semiconductor and contact, each with two interfaces and its own orientation of the contact, which takes the strain. The learned potential PET-MAD chose each cell's endings and arrangement. Our DFT code then relaxed all but the semiconductor's middle in r²SCAN (PAW, 480 eV). A barrier joins r²SCAN's Fermi level to the bulk's HSE06 band edges through the electrostatic potential in that middle, with spin–orbit coupling in the valence edge. It and the interface energy are means of the cell's two interfaces. The interface energy is against the bulk semiconductor and the strained contact, whose strain energy is the learned potential's, at the chemical potentials given, which are in the middle of any range that is left free, and against the pure element for any added atoms. That with no reservoir has each cell at the potentials that favour it least, of those that the two crystals allow with the difference between the two mixed elements held as given. A relaxation has settled once its forces are under 0.12 eV/Å and the next step promises under 0.03 eV, or once they are under 0.35 eV/Å and two steps have gained under 0.03 eV.", "check_against_measurements": {"summary": "The calculated electron barriers were compared with 84 published values, for cleanly laid metals and a few silicides on 16 semiconductors, and their difference between two semiconductors under one contact was 0.42 eV off (root mean square), or 0.38 eV without two partly finished cases. Diamond, SiC, GaN and ZnO were then set aside, as their barriers had been 0.6 to 1.2 eV off in separate checks of changing the contact, and on the other eleven it was 0.30 eV off, against 0.58 eV for predicting none, with barriers that were 0.16 eV too low on average, and nearly 0.4 eV on ZnS, ZnTe and CdTe. The difference between two contacts on one III–V crystal was worse than predicting none, and so was that between two nitrides or other such compounds on Si or Ge. On Ge, counting a later comparison, six of the seven contacts that were calculated under 0.35 eV measure 0.49 to 0.60. The ordered alloys, InAs, GaSb, AlSb, AlP, BP, BAs, BeTe, CdSe, the polar faces of CdS, compound contacts on any of these but Si and Ge, hole barriers, interface energies and the effect of changing the face are unchecked.", "properties": {"electron barrier": {"bar": "missed, with an error in a change of 0.42 eV, against a bar of 0.40 and 1.50 for predicting no change, once two partly finished cases are counted", "least_change_taken_as_resolved": "0.45 eV"}}, "failed": {"a barrier's change between two contacts on one III–V crystal": "an error in a change of 0.22 eV, against a bar of 0.40 and 0.17 for predicting no change", "a barrier's change between two nitrides or other such compounds on Si or Ge": "an error in a change of 0.36 eV, against a bar of 0.40 and 0.26 for predicting no change"}}, "notes": ["arsenic's chemical potential is against its layers as r²SCAN relaxed them, which lie much further apart than in grey arsenic", "every interface is clean and at 0 K; the search lets the outer 3 to 4 Å of each crystal mix, which for a reactive metal can take up most or all of the contact, as that may be only 11 Å thick", "the search is short and can miss the lowest arrangement, and the barriers have no image lowering or band bending", "the k-mesh is shifted to leave out the zone's centre, so states at a band's very edge aren't sampled; a negative barrier means that the Fermi level lies in the band, and its size is rough", "VASP supplied the band edges' small steps from the k-mesh to the true extrema, and the spin–orbit shift", "the two mixed elements' chemical potentials differ as the energies of formation of InAs and InP do, or as nearly as the contact allows", "In₂AsP is an ordered crystal, which stands for the alloy with equal parts"], "caution": "Some of these results are doubtful; see the notes after them.", "electron_barrier_eV": -0.16, "hole_barrier_eV": 0.91, "hse06_band_gap_eV": 0.75, "interface_energy_J_per_m2": 1.49, "interface_energy_with_no_reservoir_J_per_m2": 1.72, "values_are": "means over the cells", "cells_without_a_result": 0, "barrier_standard_error_eV": 0.1, "barrier_standard_error_is": "from the 0.14 eV by which such a contact's cells usually scatter", "chemical_potentials_against_the_elements_eV": {"In": -0.37, "As": -0.39, "P": -0.37, "Ta": -0.69, "Si": -0.35}, "cells": [{"contact_face": "(0001)", "contact_strains_percent": [2.6, 0.5], "area_angstrom2": 102.0, "formula": "As24In45P26Si79Ta40", "electron_barrier_eV": -0.15, "hole_barrier_eV": 0.9, "interface_energy_J_per_m2": 1.64, "k_mesh": [4, 2, 1], "largest_force_eV_per_angstrom": 0.085, "relaxation_settled": true, "thickest_mixed_layer_angstrom": 0.0, "contact_atoms": 119, "contact_atoms_over_3.6_angstrom_from_the_semiconductors": 88, "structure_from_the_learned_potential": {"lattice_angstrom": [[-8.496, 0.0, 0.0], [-4.248, -12.002, 0.0], [-0.465, 1.727, 42.415]], "species": ["Si", "Ta", "Ta", "Si", "Ta", "Ta", "Ta", "Si", "Si", "Si", "Si", "Si", "Si", "Si", "Si", "Ta", "Si", "Ta", "Si", "Si", "Si", "Si", "Si", "Si", "Si", "Si", "Ta", "Ta", "Ta", "In", "P", "P", "P", "P", "As", "As", "As", "As", "In", "In", "In", "In", "In", "In", "In", "In", "P", "P", "P", "P", "As", "As", "As", "As", "In", "In", "In", "In", "In", "P", "In", "P", "In", "P", "In", "P", "As", "As", "As", "As", "In", "In", "In", "In", "In", "P", "In", "P", "In", "P", "In", "P", "As", "As", "As", "As", "In", "In", "In", "In", "In", "P", "In", "P", "In", "P", "In", "P", "In", "In", "In", "In", "As", "As", "As", "As", "P", "P", "P", "In", "In", "In", "P", "In", "In", "In", "As", "In", "As", "In", "As", "As", "P", "P", "Si", "Si", "Si", "Ta", "Si", "Ta", "Ta", "Ta", "Ta", "Si", "Si", "Si", "Si", "Si", "Si", "Ta", "Si", "Si", "Ta", "Si", "Si", "Si", "Si", "Si", "Si", "Ta", "Si", "Si", "Ta", "Ta", "Si", "Si", "Si", "Si", "Si", "Ta", "Ta", "Ta", "Ta", "Ta", "Si", "Si", "Si", "Si", "Si", "Si", "Si", "Si", "Si", "Si", "Si", "Si", "Si", "Si", "Si", "Ta", "Ta", "Ta", "Ta", "Ta", "Ta", "Ta", "Ta", "Ta", "Ta", "Si", "Si", "Si", "Si", "Si", "Si", "Si", "Si", "Si", "Si", "Si", "Si", "Si", "Si", "Si", "Ta", "Ta", "Ta", "Ta", "Ta", "Si", "Si", "Si", "Si", "Si"], "cartesian_positions_angstrom": [[-6.829, -4.901, -15.004], [-8.301, -2.585, -15.001], [-4.063, -4.921, -15.002], [-5.497, -7.422, -14.997], [-8.302, -7.357, -14.994], [-4.054, -9.774, -14.988], [-4.061, -0.118, -14.984], [-6.855, -9.696, -14.985], [-2.626, -7.296, -14.973], [-9.741, -5.048, -14.97], [-9.729, -9.766, -14.959], [-5.468, -2.61, -14.937], [-2.648, -2.503, -14.936], [-1.2, -0.197, -14.927], [-6.88, -0.067, -14.909], [-8.25, -4.905, -12.912], [-11.034, -9.417, -12.885], [-8.246, -9.812, -12.88], [-1.219, -2.354, -12.87], [-5.514, -9.516, -12.871], [-5.486, -5.253, -12.865], [-6.89, -2.315, -12.862], [-2.628, -5.237, -12.884], [-2.666, -0.338, -12.84], [-6.851, -7.356, -12.829], [-5.421, -0.342, -12.797], [-4.1, -7.362, -12.806], [-4.059, -2.525, -12.739], [-8.316, -0.171, -12.661], [-9.575, -7.308, -12.053], [-6.385, -3.898, -11.403], [-1.677, -3.928, -11.394], [-10.498, -10.884, -11.319], [-6.204, -10.903, -11.289], [-4.242, -7.569, -9.984], [-4.158, -1.372, -9.821], [-8.39, -1.211, -9.833], [-8.613, -7.582, -9.546], [-6.39, -8.983, -9.394], [-10.734, -9.118, -9.217], [-2.01, -2.692, -9.142], [-6.306, -2.689, -9.097], [-4.246, -6.053, -7.62], [-4.196, 0.001, -7.495], [-4.27, -11.986, -7.478], [-8.525, -5.953, -7.436], [-2.143, -4.529, -7.403], [-6.362, -4.561, -7.397], [-6.362, -10.52, -7.378], [-10.612, -10.649, -7.268], [-8.496, -7.501, -5.309], [-4.248, -7.501, -5.309], [-4.248, -1.5, -5.309], [-8.496, -1.5, -5.309], [-10.62, -9.049, -5.309], [-6.372, -9.049, -5.309], [-6.372, -3.048, -5.309], [-2.124, -3.048, -5.309], [-8.496, -5.954, -3.186], [-10.62, -10.502, -3.186], [-4.248, -5.954, -3.186], [-6.372, -10.502, -3.186], [-8.496, -11.955, -3.186], [-6.372, -4.501, -3.186], [-4.248, -11.955, -3.186], [-2.124, -4.501, -3.186], [-8.496, -7.501, -1.062], [-4.248, -7.501, -1.062], [-4.248, -1.5, -1.062], [-8.496, -1.5, -1.062], [-10.62, -9.049, -1.062], [-6.372, -9.049, -1.062], [-6.372, -3.048, -1.062], [-2.124, -3.048, -1.062], [-8.496, -5.954, 1.062], [-10.62, -10.502, 1.062], [-4.248, -5.954, 1.062], [-6.372, -10.502, 1.062], [-8.496, -11.955, 1.062], [-6.372, -4.501, 1.062], [-4.248, -11.955, 1.062], [-2.124, -4.501, 1.062], [-8.496, -7.501, 3.186], [-4.248, -7.501, 3.186], [-4.248, -1.5, 3.186], [-8.496, -1.5, 3.186], [-10.62, -9.049, 3.186], [-6.372, -9.049, 3.186], [-6.372, -3.048, 3.186], [-2.124, -3.048, 3.186], [-8.496, -5.954, 5.309], [-10.62, -10.502, 5.309], [-4.248, -5.954, 5.309], [-6.372, -10.502, 5.309], [-8.496, -11.955, 5.309], [-6.372, -4.501, 5.309], [-4.248, -11.955, 5.309], [-2.124, -4.501, 5.309], [-6.37, -2.996, 7.328], [-2.101, -3.002, 7.325], [-10.612, -9.034, 7.425], [-6.398, -9.046, 7.436], [-4.232, -1.479, 7.476], [-8.497, -7.478, 7.485], [-4.259, -7.512, 7.493], [-8.49, -1.434, 7.508], [-2.131, -4.546, 9.347], [-6.32, -4.509, 9.374], [-10.594, -10.484, 9.588], [-8.517, -11.944, 9.613], [-8.464, -5.919, 9.625], [-4.283, -11.815, 9.625], [-6.45, -10.447, 9.651], [-4.232, -6.008, 9.678], [-2.198, -2.744, 11.082], [-6.458, -2.716, 11.14], [-4.144, -7.69, 11.797], [-6.433, -9.006, 11.801], [-8.605, -1.298, 11.806], [-10.417, -9.237, 11.846], [-8.531, -7.234, 11.945], [-4.296, -1.375, 12.058], [-6.797, -4.482, 13.046], [-2.265, -4.495, 13.068], [-6.027, -10.47, 14.273], [-11.578, -10.481, 14.318], [-3.036, -0.742, 14.354], [-8.764, -5.768, 14.398], [-6.03, -0.73, 14.417], [-8.771, -0.775, 14.434], [-4.523, -8.068, 14.444], [-4.53, -3.139, 14.472], [-8.806, -10.411, 14.478], [-7.308, -8.067, 14.49], [-10.231, -8.082, 14.518], [-5.952, -5.909, 14.511], [-3.046, -5.966, 14.535], [-1.764, -2.903, 14.535], [-7.289, -2.933, 14.554], [-4.519, -0.821, 16.558], [-10.251, -10.379, 16.566], [-7.325, -10.476, 16.567], [-4.545, -10.411, 16.582], [-7.356, -5.672, 16.585], [-10.185, -5.569, 16.596], [-3.084, -3.287, 16.595], [-1.727, -0.732, 16.596], [-7.34, -0.847, 16.6], [-5.943, -3.171, 16.607], [-4.518, -5.606, 16.622], [-5.961, -7.991, 16.614], [-3.091, -8.106, 16.627], [-8.78, -3.236, 16.636], [-8.77, -8.041, 16.644], [-5.292, -2.005, 18.761], [-5.304, -11.621, 18.761], [-9.563, -9.254, 18.772], [-5.304, -6.832, 18.774], [-9.552, -4.43, 18.785], [-2.396, -2.026, 18.752], [-10.901, -11.626, 18.759], [-6.655, -9.235, 18.76], [-10.898, -6.827, 18.764], [-6.645, -4.425, 18.748], [-7.991, -2.013, 18.773], [-8.002, -11.619, 18.753], [-3.755, -9.243, 18.779], [-7.991, -6.824, 18.785], [-3.743, -4.422, 18.783], [-1.731, -3.272, 20.933], [-5.978, -0.876, 20.933], [-5.981, -10.482, 20.937], [-10.225, -8.082, 20.932], [-5.976, -5.676, 20.933], [-3.067, -0.77, 20.93], [-11.566, -10.379, 20.941], [-7.318, -7.979, 20.937], [-3.072, -5.577, 20.941], [-7.314, -3.175, 20.931], [-4.524, -3.222, 20.944], [-8.776, -0.827, 20.949], [-8.774, -10.432, 20.955], [-4.528, -8.031, 20.949], [-8.773, -5.629, 20.952], [-8.77, -3.228, 23.086], [-4.521, -0.823, 23.092], [-4.527, -10.433, 23.095], [-8.774, -8.033, 23.092], [-4.523, -5.627, 23.094], [-3.065, -3.275, 23.114], [-7.31, -0.868, 23.108], [-7.315, -10.48, 23.114], [-3.071, -8.086, 23.104], [-7.314, -5.684, 23.103], [-1.733, -0.779, 23.112], [-10.228, -10.385, 23.117], [-5.98, -7.984, 23.111], [-10.228, -5.578, 23.107], [-5.974, -3.172, 23.1], [-5.305, -2.014, 25.255], [-5.306, -11.622, 25.275], [-9.559, -9.222, 25.266], [-5.296, -6.833, 25.26], [-9.538, -4.434, 25.259], [-2.397, -2.024, 25.307], [-10.899, -11.627, 25.311], [-6.645, -9.24, 25.301], [-10.906, -6.836, 25.276], [-6.641, -4.433, 25.268], [-7.991, -2.033, 25.255], [-7.992, -11.631, 25.281], [-3.737, -9.242, 25.273], [-8.0, -6.828, 25.268], [-3.744, -4.44, 25.282]]}, "structure_relaxed_in_r2scan": {"lattice_angstrom": [[-8.496, 0.0, 0.0], [-4.248, -12.002, 0.0], [-0.483, 1.743, 42.492]], "species": ["Si", "Ta", "Ta", "Si", "Ta", "Ta", "Ta", "Si", "Si", "Si", "Si", "Si", "Si", "Si", "Si", "Ta", "Si", "Ta", "Si", "Si", "Si", "Si", "Si", "Si", "Si", "Si", "Ta", "Ta", "Ta", "In", "P", "P", "P", "P", "As", "As", "As", "As", "In", "In", "In", "In", "In", "In", "In", "In", "P", "P", "P", "P", "As", "As", "As", "As", "In", "In", "In", "In", "In", "P", "In", "P", "In", "P", "In", "P", "As", "As", "As", "As", "In", "In", "In", "In", "In", "P", "In", "P", "In", "P", "In", "P", "As", "As", "As", "As", "In", "In", "In", "In", "In", "P", "In", "P", "In", "P", "In", "P", "In", "In", "In", "In", "As", "As", "As", "As", "P", "P", "P", "In", "In", "In", "P", "In", "In", "In", "As", "In", "As", "In", "As", "As", "P", "P", "Si", "Si", "Si", "Ta", "Si", "Ta", "Ta", "Ta", "Ta", "Si", "Si", "Si", "Si", "Si", "Si", "Ta", "Si", "Si", "Ta", "Si", "Si", "Si", "Si", "Si", "Si", "Ta", "Si", "Si", "Ta", "Ta", "Si", "Si", "Si", "Si", "Si", "Ta", "Ta", "Ta", "Ta", "Ta", "Si", "Si", "Si", "Si", "Si", "Si", "Si", "Si", "Si", "Si", "Si", "Si", "Si", "Si", "Si", "Ta", "Ta", "Ta", "Ta", "Ta", "Ta", "Ta", "Ta", "Ta", "Ta", "Si", "Si", "Si", "Si", "Si", "Si", "Si", "Si", "Si", "Si", "Si", "Si", "Si", "Si", "Si", "Ta", "Ta", "Ta", "Ta", "Ta", "Si", "Si", "Si", "Si", "Si"], "cartesian_positions_angstrom": [[-6.814, -4.858, -15.017], [-8.317, -2.597, -15.001], [-4.056, -4.917, -15.025], [-5.508, -7.427, -15.031], [-8.315, -7.344, -15.045], [-4.056, -9.761, -15.029], [-4.035, -0.075, -14.982], [-6.825, -9.672, -15.025], [-2.619, -7.288, -15.016], [-9.749, -5.036, -14.983], [-9.752, -9.783, -14.995], [-5.507, -2.644, -14.961], [-2.625, -2.495, -14.944], [-1.219, -0.177, -14.936], [-6.851, -0.049, -14.935], [-8.231, -4.941, -12.937], [-11.032, -9.421, -12.921], [-8.236, -9.81, -12.952], [-1.221, -2.321, -12.868], [-5.541, -9.456, -12.889], [-5.519, -5.328, -12.882], [-6.88, -2.298, -12.871], [-2.585, -5.268, -12.911], [-2.657, -0.359, -12.827], [-6.874, -7.368, -12.899], [-5.442, -0.366, -12.823], [-4.095, -7.378, -12.89], [-4.07, -2.529, -12.801], [-8.294, -0.171, -12.713], [-9.629, -7.345, -12.182], [-6.273, -3.867, -11.44], [-1.778, -3.873, -11.421], [-10.498, -10.896, -11.356], [-6.173, -10.882, -11.326], [-4.27, -7.58, -9.99], [-4.19, -1.391, -9.766], [-8.408, -1.266, -9.794], [-8.628, -7.539, -9.637], [-6.413, -8.993, -9.402], [-10.734, -9.094, -9.247], [-2.034, -2.707, -9.124], [-6.334, -2.733, -9.09], [-4.254, -6.076, -7.644], [-4.21, 0.004, -7.512], [-4.269, -11.98, -7.499], [-8.543, -5.972, -7.466], [-2.156, -4.542, -7.384], [-6.376, -4.585, -7.374], [-6.378, -10.516, -7.372], [-10.615, -10.621, -7.282], [-8.496, -7.501, -5.309], [-4.248, -7.501, -5.309], [-4.248, -1.5, -5.309], [-8.496, -1.5, -5.309], [-10.62, -9.049, -5.309], [-6.372, -9.049, -5.309], [-6.372, -3.048, -5.309], [-2.124, -3.048, -5.309], [-8.496, -5.954, -3.186], [-10.62, -10.502, -3.186], [-4.248, -5.954, -3.186], [-6.372, -10.502, -3.186], [-8.496, -11.955, -3.186], [-6.372, -4.501, -3.186], [-4.248, -11.955, -3.186], [-2.124, -4.501, -3.186], [-8.496, -7.501, -1.062], [-4.248, -7.501, -1.062], [-4.248, -1.5, -1.062], [-8.496, -1.5, -1.062], [-10.62, -9.049, -1.062], [-6.372, -9.049, -1.062], [-6.372, -3.048, -1.062], [-2.124, -3.048, -1.062], [-8.496, -5.954, 1.062], [-10.62, -10.502, 1.062], [-4.248, -5.954, 1.062], [-6.372, -10.502, 1.062], [-8.496, -11.955, 1.062], [-6.372, -4.501, 1.062], [-4.248, -11.955, 1.062], [-2.124, -4.501, 1.062], [-8.496, -7.501, 3.186], [-4.248, -7.501, 3.186], [-4.248, -1.5, 3.186], [-8.496, -1.5, 3.186], [-10.62, -9.049, 3.186], [-6.372, -9.049, 3.186], [-6.372, -3.048, 3.186], [-2.124, -3.048, 3.186], [-8.496, -5.954, 5.309], [-10.62, -10.502, 5.309], [-4.248, -5.954, 5.309], [-6.372, -10.502, 5.309], [-8.496, -11.955, 5.309], [-6.372, -4.501, 5.309], [-4.248, -11.955, 5.309], [-2.124, -4.501, 5.309], [-6.354, -3.018, 7.353], [-2.078, -3.042, 7.36], [-10.582, -8.995, 7.397], [-6.386, -9.005, 7.41], [-4.208, -1.507, 7.466], [-8.479, -7.429, 7.516], [-4.239, -7.481, 7.491], [-8.476, -1.47, 7.465], [-2.084, -4.552, 9.412], [-6.329, -4.516, 9.413], [-10.57, -10.518, 9.461], [-8.479, -11.944, 9.598], [-8.44, -5.996, 9.805], [-4.248, -11.861, 9.574], [-6.394, -10.467, 9.536], [-4.222, -5.976, 9.7], [-2.125, -2.718, 11.133], [-6.411, -2.721, 11.179], [-4.114, -7.607, 11.814], [-6.254, -9.229, 11.8], [-8.526, -1.271, 11.79], [-10.613, -9.351, 11.74], [-8.522, -7.544, 12.127], [-4.258, -1.309, 12.03], [-6.856, -4.477, 13.052], [-2.322, -4.449, 13.106], [-6.123, -10.514, 14.185], [-11.451, -10.384, 14.143], [-3.025, -0.774, 14.382], [-8.836, -5.732, 14.492], [-6.064, -0.706, 14.474], [-8.782, -0.759, 14.501], [-4.542, -8.035, 14.455], [-4.515, -3.109, 14.523], [-8.78, -10.36, 14.582], [-7.296, -8.048, 14.476], [-10.288, -8.045, 14.54], [-6.019, -5.903, 14.508], [-3.086, -5.942, 14.551], [-1.731, -2.888, 14.569], [-7.298, -2.904, 14.557], [-4.528, -0.788, 16.594], [-10.262, -10.345, 16.604], [-7.311, -10.468, 16.611], [-4.546, -10.432, 16.517], [-7.368, -5.662, 16.599], [-10.251, -5.531, 16.624], [-3.087, -3.274, 16.62], [-1.752, -0.706, 16.622], [-7.352, -0.84, 16.628], [-5.971, -3.143, 16.607], [-4.566, -5.559, 16.631], [-5.974, -7.949, 16.626], [-3.103, -8.118, 16.634], [-8.768, -3.222, 16.667], [-8.79, -8.022, 16.642], [-5.312, -2.002, 18.787], [-5.319, -11.595, 18.772], [-9.582, -9.229, 18.793], [-5.329, -6.82, 18.787], [-9.586, -4.415, 18.813], [-2.411, -1.999, 18.793], [-10.905, -11.61, 18.799], [-6.663, -9.208, 18.804], [-10.92, -6.814, 18.8], [-6.671, -4.406, 18.782], [-7.982, -1.989, 18.802], [-8.001, -11.598, 18.783], [-3.775, -9.232, 18.778], [-8.009, -6.811, 18.801], [-3.752, -4.398, 18.81], [-1.751, -3.258, 20.968], [-5.989, -0.869, 20.973], [-5.999, -10.477, 20.97], [-10.25, -8.081, 20.965], [-6.002, -5.67, 20.963], [-3.082, -0.741, 20.966], [-11.576, -10.351, 20.972], [-7.336, -7.947, 20.968], [-3.087, -5.55, 20.965], [-7.327, -3.145, 20.966], [-4.538, -3.202, 20.982], [-8.783, -0.806, 20.979], [-8.786, -10.412, 20.976], [-4.547, -8.015, 20.974], [-8.792, -5.61, 20.979], [-8.788, -3.201, 23.125], [-4.527, -0.811, 23.14], [-4.542, -10.41, 23.134], [-8.793, -8.01, 23.13], [-4.545, -5.607, 23.129], [-3.083, -3.258, 23.148], [-7.325, -0.857, 23.147], [-7.336, -10.473, 23.148], [-3.09, -8.074, 23.138], [-7.331, -5.674, 23.135], [-1.746, -0.75, 23.15], [-10.242, -10.362, 23.149], [-5.999, -7.959, 23.141], [-10.249, -5.543, 23.137], [-5.996, -3.146, 23.142], [-5.334, -1.991, 25.309], [-5.325, -11.593, 25.337], [-9.579, -9.212, 25.301], [-5.333, -6.809, 25.3], [-9.573, -4.409, 25.3], [-2.421, -2.0, 25.346], [-10.914, -11.607, 25.342], [-6.664, -9.224, 25.328], [-10.905, -6.812, 25.301], [-6.668, -4.412, 25.31], [-8.0, -2.007, 25.301], [-8.004, -11.615, 25.342], [-3.739, -9.228, 25.314], [-8.003, -6.817, 25.302], [-3.753, -4.427, 25.323]]}}, {"contact_face": "(10-10)", "contact_strains_percent": [5.8, 2.6], "area_angstrom2": 102.0, "formula": "As28In56P31Si59Ta33", "electron_barrier_eV": -0.17, "hole_barrier_eV": 0.93, "interface_energy_J_per_m2": 1.35, "rough_electron_barriers_at_the_semiconductors_upper_and_lower_faces_from_the_field_in_its_middle_eV": [-0.23, -0.11], "k_mesh": [4, 2, 1], "largest_force_eV_per_angstrom": 0.05, "relaxation_settled": true, "thickest_mixed_layer_angstrom": 0.2, "contact_atoms": 92, "contact_atoms_over_3.6_angstrom_from_the_semiconductors": 58, "structure_from_the_learned_potential": {"lattice_angstrom": [[8.496, 0.0, 0.0], [0.0, 12.002, 0.0], [0.889, -0.984, 44.15]], "species": ["Ta", "Ta", "Ta", "Si", "Si", "Si", "Si", "Si", "Si", "Si", "Si", "Si", "Ta", "Ta", "Ta", "Ta", "Ta", "Ta", "P", "Si", "Si", "P", "As", "As", "In", "In", "As", "In", "As", "In", "In", "In", "In", "P", "P", "P", "P", "In", "As", "As", "In", "In", "As", "In", "As", "In", "P", "In", "In", "P", "In", "In", "P", "P", "As", "As", "As", "As", "In", "In", "In", "In", "In", "P", "In", "P", "In", "P", "In", "P", "As", "As", "As", "As", "In", "In", "In", "In", "In", "P", "In", "P", "In", "P", "In", "P", "As", "As", "As", "As", "In", "In", "In", "In", "In", "P", "In", "P", "In", "P", "In", "P", "As", "In", "As", "In", "In", "As", "As", "In", "In", "P", "In", "P", "In", "In", "P", "P", "In", "As", "As", "As", "In", "As", "In", "In", "In", "In", "P", "P", "In", "In", "P", "P", "P", "Si", "Si", "Si", "Ta", "Ta", "Ta", "Ta", "Ta", "Ta", "Si", "Si", "Si", "Si", "Si", "Si", "Si", "Si", "Si", "Ta", "Ta", "Ta", "Si", "Si", "Si", "Si", "Si", "Si", "Si", "Si", "Si", "Ta", "Ta", "Ta", "Ta", "Ta", "Ta", "Si", "Si", "Si", "Si", "Si", "Si", "Si", "Si", "Si", "Ta", "Ta", "Ta", "Si", "Si", "Si", "Si", "Si", "Si", "Si", "Si", "Si", "Ta", "Ta", "Ta", "Ta", "Ta", "Ta", "Si", "Si", "Si", "Si", "Si", "Si", "Si", "Si", "Si"], "cartesian_positions_angstrom": [[3.284, 9.964, -18.13], [0.501, 1.935, -18.089], [6.126, 5.972, -18.094], [4.429, 0.333, -17.512], [7.814, 11.527, -17.508], [7.307, 8.379, -17.414], [2.154, 7.566, -17.367], [5.026, 3.506, -17.328], [1.654, 4.336, -17.201], [4.762, 8.093, -17.011], [1.903, 11.937, -16.882], [7.52, 3.831, -16.77], [6.395, 1.381, -16.098], [5.865, 10.37, -16.088], [0.669, 9.669, -16.073], [3.124, 2.183, -16.047], [3.813, 5.778, -16.035], [0.074, 6.227, -15.999], [6.213, 5.947, -15.577], [0.531, 1.584, -15.469], [3.208, 10.114, -15.42], [4.575, 8.249, -14.714], [4.33, 0.204, -14.538], [7.99, 11.476, -14.479], [1.933, 7.654, -14.177], [7.211, 8.341, -14.082], [4.034, 4.273, -13.899], [6.443, 3.056, -13.754], [8.498, 4.781, -13.711], [1.81, 2.97, -13.419], [4.251, 0.253, -11.795], [8.306, 0.063, -11.765], [4.325, 5.948, -11.716], [6.486, 7.438, -11.708], [2.216, 7.411, -11.635], [6.35, 1.676, -11.57], [1.989, 1.41, -11.484], [0.085, 6.009, -11.41], [4.286, 10.556, -9.736], [8.472, 10.468, -9.674], [2.169, 9.017, -9.626], [6.355, 8.931, -9.62], [4.256, 4.485, -9.528], [2.136, 2.922, -9.418], [0.021, 4.446, -9.374], [6.369, 2.962, -9.391], [2.133, 7.567, -7.478], [4.263, 11.989, -7.476], [8.506, 11.996, -7.474], [6.351, 7.532, -7.46], [4.23, 6.074, -7.423], [8.501, 6.124, -7.371], [6.381, 1.434, -7.376], [2.143, 1.426, -7.374], [0.0, 10.502, -5.309], [0.0, 4.501, -5.309], [4.248, 10.502, -5.309], [4.248, 4.501, -5.309], [6.372, 8.954, -5.309], [6.372, 2.953, -5.309], [2.124, 8.954, -5.309], [2.124, 2.953, -5.309], [0.0, 0.047, -3.186], [6.372, 7.501, -3.186], [0.0, 6.048, -3.186], [6.372, 1.5, -3.186], [4.248, 0.047, -3.186], [2.124, 7.501, -3.186], [4.248, 6.048, -3.186], [2.124, 1.5, -3.186], [0.0, 10.502, -1.062], [0.0, 4.501, -1.062], [4.248, 10.502, -1.062], [4.248, 4.501, -1.062], [6.372, 8.954, -1.062], [6.372, 2.953, -1.062], [2.124, 8.954, -1.062], [2.124, 2.953, -1.062], [0.0, 0.047, 1.062], [6.372, 7.501, 1.062], [0.0, 6.048, 1.062], [6.372, 1.5, 1.062], [4.248, 0.047, 1.062], [2.124, 7.501, 1.062], [4.248, 6.048, 1.062], [2.124, 1.5, 1.062], [0.0, 10.502, 3.186], [0.0, 4.501, 3.186], [4.248, 10.502, 3.186], [4.248, 4.501, 3.186], [6.372, 8.954, 3.186], [6.372, 2.953, 3.186], [2.124, 8.954, 3.186], [2.124, 2.953, 3.186], [0.0, 0.047, 5.309], [6.372, 7.501, 5.309], [0.0, 6.048, 5.309], [6.372, 1.5, 5.309], [4.248, 0.047, 5.309], [2.124, 7.501, 5.309], [4.248, 6.048, 5.309], [2.124, 1.5, 5.309], [8.488, 10.39, 7.336], [2.134, 3.03, 7.364], [4.257, 10.416, 7.383], [6.347, 3.008, 7.389], [2.128, 8.885, 7.484], [8.482, 4.545, 7.484], [4.247, 4.585, 7.487], [6.365, 8.864, 7.499], [8.481, 0.073, 9.282], [2.138, 1.412, 9.357], [4.266, 11.988, 9.444], [6.369, 1.465, 9.448], [4.25, 6.143, 9.636], [8.472, 6.051, 9.655], [2.083, 7.514, 9.726], [6.382, 7.547, 9.78], [2.033, 2.884, 11.372], [8.488, 10.6, 11.409], [4.223, 4.322, 11.528], [4.174, 10.447, 11.576], [6.382, 2.858, 11.578], [0.004, 4.454, 11.77], [2.011, 9.003, 11.863], [6.392, 9.081, 11.942], [8.042, 11.881, 13.578], [4.077, 11.965, 13.658], [2.396, 1.885, 13.804], [6.182, 1.551, 13.838], [4.275, 4.556, 14.118], [0.95, 5.102, 14.249], [4.906, 7.071, 14.467], [1.712, 8.663, 14.517], [6.952, 9.39, 14.64], [3.934, 9.028, 15.281], [6.96, 5.076, 15.357], [1.338, 0.764, 15.397], [8.283, 7.405, 15.942], [5.881, 2.775, 15.974], [2.511, 3.243, 15.989], [0.296, 10.497, 16.004], [5.459, 11.088, 15.991], [2.892, 6.691, 16.031], [8.426, 3.015, 16.549], [5.588, 6.979, 16.715], [2.838, 10.985, 16.719], [4.048, 1.244, 17.187], [7.244, 0.679, 17.22], [4.325, 4.688, 17.322], [1.135, 5.203, 17.348], [6.843, 9.2, 17.359], [1.553, 8.665, 17.431], [1.403, 0.98, 17.972], [6.984, 4.982, 17.98], [4.2, 8.948, 17.986], [5.902, 2.563, 18.622], [0.238, 10.595, 18.655], [3.047, 6.566, 18.665], [2.503, 3.348, 18.659], [5.349, 11.354, 18.618], [8.168, 7.332, 18.638], [5.595, 6.96, 19.29], [8.44, 2.962, 19.232], [2.799, 10.962, 19.264], [4.444, 4.639, 20.01], [7.293, 0.642, 19.97], [1.608, 8.641, 20.029], [1.104, 5.273, 20.023], [3.952, 1.287, 19.976], [6.767, 9.278, 20.007], [7.026, 4.945, 20.734], [1.372, 0.969, 20.733], [4.187, 8.965, 20.731], [2.965, 6.678, 21.386], [5.811, 2.676, 21.372], [0.146, 10.684, 21.352], [2.591, 3.238, 21.396], [5.426, 11.25, 21.348], [8.245, 7.231, 21.374], [5.605, 6.959, 22.011], [8.449, 2.958, 22.033], [2.786, 10.975, 22.014], [4.463, 4.558, 22.693], [7.302, 0.574, 22.66], [1.627, 8.576, 22.683], [1.092, 5.346, 22.701], [3.939, 1.362, 22.678], [6.755, 9.362, 22.66], [4.191, 8.964, 23.296], [7.034, 4.956, 23.3], [1.371, 0.963, 23.311], [3.009, 6.634, 24.072], [5.877, 2.645, 24.073], [0.196, 10.64, 24.016], [8.184, 7.281, 24.053], [2.544, 3.274, 24.113], [5.359, 11.293, 24.011], [5.588, 6.962, 24.67], [8.459, 2.948, 24.815], [2.775, 10.971, 24.759], [1.558, 8.686, 25.399], [4.389, 4.674, 25.454], [7.238, 0.665, 25.4], [1.181, 5.207, 25.47], [4.007, 1.251, 25.437], [6.82, 9.252, 25.376]]}, "structure_relaxed_in_r2scan": {"lattice_angstrom": [[8.496, 0.0, 0.0], [0.0, 12.002, 0.0], [0.904, -0.982, 44.189]], "species": ["Ta", "Ta", "Ta", "Si", "Si", "Si", "Si", "Si", "Si", "Si", "Si", "Si", "Ta", "Ta", "Ta", "Ta", "Ta", "Ta", "P", "Si", "Si", "P", "As", "As", "In", "In", "As", "In", "As", "In", "In", "In", "In", "P", "P", "P", "P", "In", "As", "As", "In", "In", "As", "In", "As", "In", "P", "In", "In", "P", "In", "In", "P", "P", "As", "As", "As", "As", "In", "In", "In", "In", "In", "P", "In", "P", "In", "P", "In", "P", "As", "As", "As", "As", "In", "In", "In", "In", "In", "P", "In", "P", "In", "P", "In", "P", "As", "As", "As", "As", "In", "In", "In", "In", "In", "P", "In", "P", "In", "P", "In", "P", "As", "In", "As", "In", "In", "As", "As", "In", "In", "P", "In", "P", "In", "In", "P", "P", "In", "As", "As", "As", "In", "As", "In", "In", "In", "In", "P", "P", "In", "In", "P", "P", "P", "Si", "Si", "Si", "Ta", "Ta", "Ta", "Ta", "Ta", "Ta", "Si", "Si", "Si", "Si", "Si", "Si", "Si", "Si", "Si", "Ta", "Ta", "Ta", "Si", "Si", "Si", "Si", "Si", "Si", "Si", "Si", "Si", "Ta", "Ta", "Ta", "Ta", "Ta", "Ta", "Si", "Si", "Si", "Si", "Si", "Si", "Si", "Si", "Si", "Ta", "Ta", "Ta", "Si", "Si", "Si", "Si", "Si", "Si", "Si", "Si", "Si", "Ta", "Ta", "Ta", "Ta", "Ta", "Ta", "Si", "Si", "Si", "Si", "Si", "Si", "Si", "Si", "Si"], "cartesian_positions_angstrom": [[3.295, 9.96, -18.122], [0.485, 1.971, -18.074], [6.129, 6.006, -18.102], [4.417, 0.333, -17.481], [7.827, 11.556, -17.477], [7.279, 8.383, -17.42], [2.146, 7.571, -17.37], [5.018, 3.512, -17.342], [1.641, 4.357, -17.193], [4.752, 8.078, -16.99], [1.9, 11.934, -16.874], [7.477, 3.864, -16.782], [6.372, 1.394, -16.096], [5.91, 10.38, -16.077], [0.64, 9.643, -16.065], [3.13, 2.21, -16.046], [3.787, 5.756, -16.058], [0.12, 6.279, -16.019], [6.261, 5.831, -15.599], [0.538, 1.565, -15.463], [3.21, 10.1, -15.434], [4.626, 8.256, -14.696], [4.313, 0.216, -14.554], [7.968, 11.48, -14.483], [2.0, 7.613, -14.185], [7.243, 8.306, -14.077], [4.001, 4.254, -13.885], [6.446, 3.048, -13.743], [8.48, 4.811, -13.689], [1.777, 2.953, -13.424], [4.232, 0.251, -11.835], [8.293, 0.068, -11.801], [4.32, 5.932, -11.726], [6.488, 7.417, -11.706], [2.237, 7.439, -11.636], [6.334, 1.67, -11.554], [1.972, 1.407, -11.467], [0.122, 6.025, -11.405], [4.295, 10.567, -9.741], [8.464, 10.473, -9.69], [2.174, 9.036, -9.63], [6.352, 8.922, -9.628], [4.248, 4.483, -9.521], [2.134, 2.917, -9.421], [0.024, 4.446, -9.37], [6.369, 2.967, -9.396], [2.132, 7.572, -7.474], [4.269, 11.988, -7.49], [8.503, 11.992, -7.494], [6.349, 7.527, -7.45], [4.225, 6.075, -7.43], [8.503, 6.122, -7.381], [6.382, 1.438, -7.369], [2.142, 1.424, -7.367], [0.0, 10.502, -5.309], [0.0, 4.501, -5.309], [4.248, 10.502, -5.309], [4.248, 4.501, -5.309], [6.372, 8.954, -5.309], [6.372, 2.953, -5.309], [2.124, 8.954, -5.309], [2.124, 2.953, -5.309], [0.0, 0.047, -3.186], [6.372, 7.501, -3.186], [0.0, 6.048, -3.186], [6.372, 1.5, -3.186], [4.248, 0.047, -3.186], [2.124, 7.501, -3.186], [4.248, 6.048, -3.186], [2.124, 1.5, -3.186], [0.0, 10.502, -1.062], [0.0, 4.501, -1.062], [4.248, 10.502, -1.062], [4.248, 4.501, -1.062], [6.372, 8.954, -1.062], [6.372, 2.953, -1.062], [2.124, 8.954, -1.062], [2.124, 2.953, -1.062], [0.0, 0.047, 1.062], [6.372, 7.501, 1.062], [0.0, 6.048, 1.062], [6.372, 1.5, 1.062], [4.248, 0.047, 1.062], [2.124, 7.501, 1.062], [4.248, 6.048, 1.062], [2.124, 1.5, 1.062], [0.0, 10.502, 3.186], [0.0, 4.501, 3.186], [4.248, 10.502, 3.186], [4.248, 4.501, 3.186], [6.372, 8.954, 3.186], [6.372, 2.953, 3.186], [2.124, 8.954, 3.186], [2.124, 2.953, 3.186], [0.0, 0.047, 5.309], [6.372, 7.501, 5.309], [0.0, 6.048, 5.309], [6.372, 1.5, 5.309], [4.248, 0.047, 5.309], [2.124, 7.501, 5.309], [4.248, 6.048, 5.309], [2.124, 1.5, 5.309], [8.483, 10.388, 7.331], [2.131, 3.029, 7.372], [4.247, 10.412, 7.375], [6.341, 3.008, 7.399], [2.121, 8.874, 7.506], [8.476, 4.542, 7.478], [4.242, 4.587, 7.488], [6.36, 8.862, 7.515], [8.476, 0.056, 9.301], [2.128, 1.407, 9.349], [4.257, 11.98, 9.449], [6.358, 1.449, 9.436], [4.252, 6.125, 9.666], [8.463, 6.024, 9.678], [2.075, 7.493, 9.731], [6.38, 7.538, 9.777], [1.986, 2.889, 11.364], [8.469, 10.567, 11.405], [4.208, 4.284, 11.536], [4.157, 10.434, 11.552], [6.351, 2.776, 11.614], [-0.054, 4.439, 11.81], [2.004, 8.974, 11.897], [6.371, 9.054, 11.983], [8.063, 11.846, 13.582], [4.012, 11.924, 13.661], [2.363, 1.889, 13.779], [6.15, 1.455, 13.875], [4.269, 4.561, 14.111], [0.93, 5.051, 14.253], [4.94, 7.046, 14.417], [1.748, 8.73, 14.54], [6.993, 9.323, 14.647], [3.977, 9.044, 15.256], [6.954, 5.061, 15.333], [1.354, 0.764, 15.368], [8.326, 7.419, 15.966], [5.821, 2.784, 15.983], [2.581, 3.243, 16.005], [0.316, 10.532, 15.992], [5.507, 11.119, 15.946], [2.877, 6.708, 16.008], [8.425, 3.043, 16.586], [5.58, 6.98, 16.7], [2.862, 11.023, 16.712], [4.056, 1.233, 17.207], [7.277, 0.704, 17.198], [4.336, 4.72, 17.335], [1.151, 5.216, 17.311], [6.841, 9.227, 17.302], [1.583, 8.701, 17.395], [1.409, 1.029, 17.95], [6.985, 5.008, 17.958], [4.201, 8.952, 17.951], [5.91, 2.598, 18.614], [0.223, 10.629, 18.632], [3.037, 6.599, 18.653], [2.524, 3.354, 18.658], [5.391, 11.341, 18.587], [8.206, 7.351, 18.609], [5.605, 6.992, 19.298], [8.456, 2.974, 19.238], [2.797, 10.971, 19.258], [4.434, 4.652, 20.021], [7.299, 0.659, 19.974], [1.612, 8.655, 20.029], [1.116, 5.293, 20.021], [3.959, 1.291, 19.981], [6.795, 9.31, 19.993], [7.025, 4.965, 20.729], [1.381, 0.986, 20.742], [4.202, 8.977, 20.734], [2.98, 6.692, 21.409], [5.819, 2.69, 21.384], [0.16, 10.688, 21.372], [2.584, 3.263, 21.408], [5.422, 11.273, 21.356], [8.256, 7.255, 21.387], [5.621, 6.979, 22.029], [8.453, 2.976, 22.034], [2.794, 10.982, 22.034], [4.459, 4.594, 22.712], [7.304, 0.597, 22.694], [1.628, 8.608, 22.704], [1.088, 5.358, 22.712], [3.947, 1.353, 22.694], [6.764, 9.367, 22.678], [4.203, 8.966, 23.328], [7.04, 4.971, 23.321], [1.374, 0.974, 23.339], [3.011, 6.64, 24.099], [5.869, 2.658, 24.101], [0.214, 10.644, 24.057], [8.207, 7.301, 24.074], [2.549, 3.285, 24.142], [5.357, 11.315, 24.049], [5.604, 6.98, 24.699], [8.462, 2.958, 24.822], [2.784, 10.98, 24.788], [1.582, 8.662, 25.465], [4.396, 4.665, 25.512], [7.254, 0.666, 25.453], [1.196, 5.24, 25.509], [3.988, 1.27, 25.482], [6.836, 9.282, 25.448]]}}], "notes_on_the_results": {"notes": ["in cell 1 the two interfaces together are rich in the semiconductor's anions, as the search could choose among a face's endings and add atoms; a real contact with fewer to draw on could have another barrier", "at electron barriers under 0.10 eV the Fermi level is inside r²SCAN's own conduction band, whose electrons may hold the barrier up", "the search could add or remove atoms at the chemical potentials given, as if from a reservoir, and the interface energy includes what that gained; had the two crystals been their only source, with pure elements left over or the alloy's proportions shifted, the same cells would give 1.72 J/m², or less if those elements reacted in turn"]}, "run_times": ["structure search with the learned potential PET-MAD, 2 runs (207 to 214 atoms): 1,184 to 1,233 s each on 16 vCPUs (AMD EPYC).", "r²SCAN relaxation in our DFT code, 2 runs (207 to 214 atoms): 411 to 819 s each on 16 vCPUs (AMD EPYC).", "r²SCAN single point in our DFT code (214 atoms): 441 s on 60 vCPUs (Intel Xeon).", "r²SCAN single point in our DFT code (207 atoms): 212 s on 60 vCPUs (Intel Xeon)."]}